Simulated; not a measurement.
{"formula": "Tl4CrBr7", "space_group": "C2/m", "property": "band gap", "method": {"name": "HSE06, without phonons or spin–orbit coupling", "program": "dft", "known_error": "In our tests on 44 magnetic insulators of 3d metals, HSE06 missed the measured gap, mostly an edge of absorption, by 0.7 eV on average, and was usually too wide."}, "notes": ["The least direct gap is taken within one spin.", "Spin–orbit coupling, which is left out, may narrow or close this gap.", "In our tests on 202 insulators with thallium, it took 0.15 eV off the gap in the median, and up to 1.0.", "HSE06's band edges were sought on its k-mesh, at points where the ground state's bands lie at or near their edges, and where its own levels pointed to a narrower gap. So a place that symmetry doesn't fix is usually taken from those bands, and is only rough.", "HSE06 can hold up moments and open a false gap in a compound that is really a metal, as many with one d electron or a mixed valence are.", "HSE06 with spin–orbit coupling isn't set up here for magnets.", "Coordinates of k are in the reciprocal axes of the conventional cell.", "The remaining notes are on the crystal's structure and ground state.", "r²SCAN+U+rVV10 can choose the wrong magnetic order, or give one to a crystal that really has none."], "caution": "The crystal's structure or ground state is in some doubt; see the notes after the results.", "structure": {"cell": {"a": 20.695, "b": 5.149, "c": 7.361, "beta": 105.37}, "sites": [["Tl", "4i", 0.3188, 0, 0.7668], ["Tl", "4i", 0.4239, 0, 0.3618], ["Cr", "2a", 0, 0, 0], ["Br", "2b", 0, 0.5, 0], ["Br", "4i", 0.0695, 0, 0.3378], ["Br", "4i", 0.1083, 0, 0.9037], ["Br", "4i", 0.2768, 0, 0.3091]], "relaxed_in": "r²SCAN+U+rVV10 (U = 1 eV on Cr)", "starting_structure": "a calculated one from the Alexandria database"}, "values": {"band_gap_eV": 0.15, "gap_type": "indirect", "valence_top_at": "near k = (0, 0.44, 0)", "conduction_bottom_at": "Γ", "least_direct_gap_eV": 0.45, "least_direct_gap_at": "zone-boundary point k = (1, 0, 0)", "band_gap_with_spin_orbit_eV": null, "sizes_of_the_largest_moments_within_atomic_spheres_μB": {"Cr": 2.91}}, "ground_state": {"method": "r²SCAN+U+rVV10", "program": "dft", "energy_above_hull_meV_per_atom": 58, "band_gap_eV": 0.0, "band_gap_with_spin_orbit_eV": 0.0, "magnetic_order": "ferromagnetic", "kind_of_order_is_decided_in_this_method": false}, "notes_on_the_results": {"notes": ["Both edges belong to the majority spin.", "The remaining notes are on the crystal's structure and ground state.", "The crystal's strongest bonds, judged by their lengths, formed layers before its relaxation, and now form a three-dimensional network.", "The magnetic order is undecided, since the lowest states are too close to rank with confidence.", "The crystal comes out as a metal with its U, which suits insulators: a U favours moments, and an order of charges or orbitals that would open a gap can be missed."]}, "run_times": {"this_property": ["HSE06 single point with band energies, 3 runs (12 atoms, 48 k-points, spin-polarised): from 62 s (bands at 6 k-points) to 1.9 min (bands at 7 k-points) on 32 vCPUs (Intel Xeon), summing to 4.3 min.", "PBEsol+U single point, 2 runs (12 atoms, 9 k-points, spin-polarised): 8 to 9 s each on 4 vCPUs (Intel Xeon).", "PBEsol+U search for the lowest filling of the orbitals (12 atoms, 9 k-points, spin-polarised, light settings): 8 s on 4 vCPUs (Intel Xeon).", "Together these used 2.3 vCPU-hours."]}}